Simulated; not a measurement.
{"formula": "LaAu4In5", "space_group": "C2/m", "property": "electric field gradients and quadrupole couplings", "method": {"name": "r²SCAN", "program": "dft", "known_error": "These runs use's own PAW data, which differ from the ground state's."}, "notes": ["The gradients are for atoms at rest. Vzz is the tensor's principal value of largest size. A coupling is the size of eQVzz/h, for the isotope's tabulated quadrupole moment Q (Stone, IAEA, INDC(NDS)-0833, 2021). A site's number counts its element's sites in the structure's order.", "Spin–orbit coupling is left out, which can move the gradients at and beside Au and In. In our tests it moved some heavy elements' by next to nothing, and Bi's in Bi₂Se₃ by over half."], "caution": "Some of these results are doubtful; see the notes after them.", "structure": {"cell": {"a": 15.182, "b": 4.621, "c": 7.254, "beta": 103.18}, "sites": [["La", "2a", 0, 0, 0], ["Au", "4i", 0.2008, 0, 0.2438], ["Au", "4i", 0.461, 0, 0.2834], ["In", "2c", 0, 0, 0.5], ["In", "4i", 0.3166, 0, 0.9895], ["In", "4i", 0.3437, 0, 0.5663]], "relaxed_in": "r²SCAN", "starting_structure": "a calculated one from the Alexandria database"}, "values": {"sites": {"La": {"Vzz_1e21_V_per_m2": 3.3, "asymmetry": 0.25, "isotope": "139La", "quadrupole_coupling_size_MHz": 16.4, "highest_NQR_line_MHz": 3.5}, "Au1": {"Vzz_1e21_V_per_m2": 13.9, "asymmetry": 0.32, "Vzz_axis": "at 44° to its shortest bond (to In)", "isotope": "197Au", "quadrupole_coupling_size_MHz": 184, "highest_NQR_line_MHz": 93.7}, "Au2": {"Vzz_1e21_V_per_m2": -12.8, "asymmetry": 0.94, "Vzz_axis": "at 20° to its shortest bond (to In)", "isotope": "197Au", "quadrupole_coupling_size_MHz": 170, "highest_NQR_line_MHz": 96.7}, "In1": {"Vzz_1e21_V_per_m2": 25.7, "asymmetry": 0.09, "isotope": "115In", "quadrupole_coupling_size_MHz": 480, "highest_NQR_line_MHz": 79.9}, "In2": {"Vzz_1e21_V_per_m2": 3.57, "asymmetry": 0.46, "isotope": "115In", "quadrupole_coupling_size_MHz": 66.7, "highest_NQR_line_MHz": 10.9}, "In3": {"Vzz_1e21_V_per_m2": -2.86, "asymmetry": 0.3, "isotope": "115In", "quadrupole_coupling_size_MHz": 53.4, "highest_NQR_line_MHz": 8.83}}}, "ground_state": {"method": "r²SCAN", "program": "dft", "energy_above_hull_meV_per_atom": 75, "magnetic_order": "none"}, "notes_on_the_results": {"notes": ["By Löwdin's projections in the DFT code, Au1's d orbitals hold 9.62 electrons, and dxy + dx²−y² − (dxz + dyz)/2 − dz² is −0.02, with z along the axis of Vzz; Au2's d orbitals hold 9.62 electrons, and dxy + dx²−y² − (dxz + dyz)/2 − dz² is +0.02, with z along the axis of Vzz. These counts move charge from anions to cations, so they compare only between sites with like neighbours, and to about 0.03 electron. A positive imbalance makes Vzz more positive, but uneven p orbitals, which aren't counted, often outweigh it.", "The gradient at Au1 and Au2 is less sure than the known error says. Those of linear gold(I) were 11 to 38% too small, and those of square-planar gold(III) up to 1.9 mm/s off, most of all where the measured one is near zero.", "At La, In1, In2 and In3, a coarser mesh of k-points may change the gradient by up to a quarter, or by 0.04 × 10²¹ V/m² where it is small.", "Where the asymmetry is near 1, Vzz's sign and axis say little."]}, "run_times": {"this_property": ["r²SCAN single point with electric field gradients (10 atoms, 1,800 k-points): 65 s on 16 vCPUs (Intel Xeon).", "r²SCAN single point with electric field gradients on a coarser k-mesh as a check (10 atoms, 960 k-points): 21 s on 16 vCPUs (Intel Xeon).", "r²SCAN single point (10 atoms, 392 k-points): 16 s on 16 vCPUs (AMD EPYC).", "Together these used 27 vCPU-minutes."]}}